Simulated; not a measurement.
{"formula": "Mg2Ir2Si3", "space_group": "C2/m", "property": "electric field gradients and quadrupole couplings", "method": {"name": "r²SCAN", "program": "dft", "known_error": "These runs use's own PAW data, which differ from the ground state's."}, "notes": ["The gradients are for atoms at rest. Vzz is the tensor's principal value of largest size. A coupling is the size of eQVzz/h, for the isotope's tabulated quadrupole moment Q (Stone, IAEA, INDC(NDS)-0833, 2021). A site's number counts its element's sites in the structure's order.", "Spin–orbit coupling is left out, which can move the gradients at and beside Ir. In our tests it moved some heavy elements' by next to nothing, and Bi's in Bi₂Se₃ by over half."], "caution": "Some of these results are doubtful; see the notes after them.", "values": {"sites": {"Mg": {"Vzz_1e21_V_per_m2": -2.15, "asymmetry": 0.67, "isotope": "25Mg", "quadrupole_coupling_size_MHz": 10.3, "highest_NQR_line_MHz": 2.89}, "Ir": {"Vzz_1e21_V_per_m2": -10.6, "asymmetry": 0.62, "Vzz_axis": "towards a neighbouring Si", "isotope": "191Ir", "quadrupole_coupling_size_MHz": 209, "highest_NQR_line_MHz": 111}, "Si1": {"Vzz_1e21_V_per_m2": -7.76, "asymmetry": 0.96}, "Si2": {"Vzz_1e21_V_per_m2": 3.03, "asymmetry": 0.83}}}, "structure": {"cell": {"a": 9.3, "b": 3.864, "c": 6.638, "beta": 114.01}, "sites": [["Mg", "4i", 0.3379, 0, 0.1983], ["Ir", "4i", 0.3712, 0, 0.7808], ["Si", "2a", 0, 0, 0], ["Si", "4i", 0.1257, 0, 0.4573]], "relaxed_in": "r²SCAN", "starting_structure": "a calculated one from the Alexandria database"}, "ground_state": {"method": "r²SCAN", "program": "dft", "energy_above_hull_meV_per_atom": 66, "magnetic_order": "none"}, "notes_on_the_results": {"notes": ["By Löwdin's projections in the DFT code, Ir's d orbitals hold 8.33 electrons, and dxy + dx²−y² − (dxz + dyz)/2 − dz² is +0.08, with z along the axis of Vzz. These counts move charge from anions to cations, so they compare only between sites with like neighbours, and to about 0.03 electron. A positive imbalance makes Vzz more positive, but uneven p orbitals, which aren't counted, often outweigh it.", "The gradient at Ir is less sure than the known error says.", "At Mg, Si1 and Si2, a coarser mesh of k-points may change the gradient by up to a quarter, or by 0.04 × 10²¹ V/m² where it is small.", "Where the asymmetry is near 1, Vzz's sign and axis say little."]}, "run_times": {"this_property": ["r²SCAN single point with electric field gradients (7 atoms, 3,900 k-points): 2.1 min on 4 vCPUs (Intel Xeon).", "r²SCAN single point with electric field gradients on a coarser k-mesh as a check (7 atoms, 1,760 k-points): 28 s on 4 vCPUs (Intel Xeon).", "r²SCAN single point (7 atoms, 864 k-points): 6 s on 16 vCPUs (AMD EPYC).", "Together these used 12 vCPU-minutes."]}}